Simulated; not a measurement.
{"formula": "CaHf15O31", "space_group": "P1", "property": "relaxed structure and formation energy", "method": {"name": "r²SCAN", "program": "dft", "known_error": "On oxides and halides in our tests, it missed measured formation enthalpies by 0.07 eV per atom and volumes by 1% on average. Its competing phases and elements may have used any of our builds. Put on one zero, their energies agreed within 0.13 meV per atom in nine of ten, but about one magnetic run in fifty ended in another state."}, "notes": ["A learned potential took the relaxation's first steps, and DFT finished it. No distortion of lower symmetry was looked for, except any that an order of spins or orbitals brings, so the crystal may be unstable against one.", "The values with spin–orbit coupling rest on a further run, with no atom moved. All the others leave it out.", "The hull is built from a list of measured and predicted phases of these elements, in the same method. Most of those were relaxed by a learned potential and then loosely by DFT, which in a few left the potential's cell as it was.", "In our tests the cohesive energies of 22 transition metals missed by 0.4 eV per atom on average, and a compound carries its elements' errors in proportion.", "A label such as Hf1 counts that element's sites, in the structure's order.", "The formation energy is relative to fcc Ca, hcp Hf and O₂ molecules.", "Our list of phases has no other structure of this formula, so none was compared.", "The gap in r²SCAN is typically 20 to 30% too narrow, by our tests."], "caution": "Some of these results are doubtful; see the notes after them.", "structure": {"cell": {"a": 7.315, "b": 7.329, "c": 10.08, "alpha": 89.95, "beta": 89.8, "gamma": 88.29}, "sites": [["Ca", "1a", 0.001, 0.0005, 0.0015], ["Hf", "1a", 0.0046, 0.0034, 0.5029], ["Hf", "1a", 0.2135, 0.7297, 0.2317], ["Hf", "1a", 0.2194, 0.7238, 0.7353], ["Hf", "1a", 0.2451, 0.259, 0.2308], ["Hf", "1a", 0.2482, 0.2575, 0.738], ["Hf", "1a", 0.4645, 0.9795, 0.0048], ["Hf", "1a", 0.4688, 0.9739, 0.5008], ["Hf", "1a", 0.4933, 0.507, 0.4924], ["Hf", "1a", 0.4977, 0.5135, 0.0029], ["Hf", "1a", 0.7039, 0.2452, 0.7256], ["Hf", "1a", 0.7159, 0.2257, 0.2333], ["Hf", "1a", 0.7436, 0.7317, 0.7307], ["Hf", "1a", 0.7486, 0.7597, 0.233], ["Hf", "1a", 0.9639, 0.478, 0.0063], ["Hf", "1a", 0.9716, 0.4703, 0.4952], ["O", "1a", 0.0799, 0.2611, 0.8914], ["O", "1a", 0.0995, 0.2424, 0.4059], ["O", "1a", 0.2185, 0.477, 0.6013], ["O", "1a", 0.2281, 0.4875, 0.0935], ["O", "1a", 0.2331, 0.8787, 0.4065], ["O", "1a", 0.2466, 0.0006, 0.1441], ["O", "1a", 0.247, 1.0012, 0.6396], ["O", "1a", 0.2563, 0.8699, 0.8979], ["O", "1a", 0.3368, 0.4997, 0.332], ["O", "1a", 0.3542, 0.4969, 0.8299], ["O", "1a", 0.472, 0.7232, 0.6334], ["O", "1a", 0.4731, 0.7336, 0.137], ["O", "1a", 0.4762, 0.1353, 0.338], ["O", "1a", 0.4895, 0.257, 0.0986], ["O", "1a", 0.4878, 0.1397, 0.8371], ["O", "1a", 0.4926, 0.2529, 0.594], ["O", "1a", 0.5959, 0.7474, 0.4049], ["O", "1a", 0.6164, 0.7632, 0.9047], ["O", "1a", 0.7136, 0.9864, 0.1091], ["O", "1a", 0.7222, 0.9802, 0.6365], ["O", "1a", 0.7285, 0.3944, 0.8949], ["O", "1a", 0.7275, 0.384, 0.3998], ["O", "1a", 0.733, 0.5025, 0.1358], ["O", "1a", 0.7417, 0.4954, 0.6304], ["O", "1a", 0.8361, 0.999, 0.3455], ["O", "1a", 0.9658, 0.2226, 0.6389], ["O", "1a", 0.9754, 0.6582, 0.8412], ["O", "1a", 0.9762, 0.2538, 0.1487], ["O", "1a", 0.9784, 0.6364, 0.3401], ["O", "1a", 0.9869, 0.7377, 0.1091], ["O", "1a", 0.9883, 0.7494, 0.6005]], "relaxed_in": "r²SCAN", "before_relaxation": {"source": "a calculated one from the Open Quantum Materials Database", "space_group": "P1", "cell": {"a": 7.287, "b": 7.302, "c": 10.055, "alpha": 89.9, "beta": 89.84, "gamma": 88.35}, "sites": [["Ca", "1a", 0, 0, 0], ["Hf", "1a", 0.0042, 0.0035, 0.5032], ["Hf", "1a", 0.2124, 0.7301, 0.2317], ["Hf", "1a", 0.2191, 0.7235, 0.7345], ["Hf", "1a", 0.2448, 0.2599, 0.2307], ["Hf", "1a", 0.2481, 0.2573, 0.7379], ["Hf", "1a", 0.4641, 0.9806, 0.0062], ["Hf", "1a", 0.4696, 0.9737, 0.501], ["Hf", "1a", 0.4934, 0.507, 0.493], ["Hf", "1a", 0.4974, 0.5162, 0.0029], ["Hf", "1a", 0.7056, 0.2447, 0.7261], ["Hf", "1a", 0.7151, 0.2266, 0.2328], ["Hf", "1a", 0.7438, 0.7313, 0.7316], ["Hf", "1a", 0.7483, 0.761, 0.233], ["Hf", "1a", 0.9632, 0.4779, 0.0068], ["Hf", "1a", 0.9716, 0.4703, 0.4953], ["O", "1a", 0.0772, 0.2608, 0.8906], ["O", "1a", 0.0998, 0.2418, 0.4062], ["O", "1a", 0.2209, 0.4773, 0.6003], ["O", "1a", 0.2285, 0.4895, 0.0929], ["O", "1a", 0.2336, 0.878, 0.4072], ["O", "1a", 0.2444, 0.0001, 0.1445], ["O", "1a", 0.247, 0.9998, 0.6403], ["O", "1a", 0.256, 0.8713, 0.8974], ["O", "1a", 0.3368, 0.4998, 0.3317], ["O", "1a", 0.3534, 0.4964, 0.8299], ["O", "1a", 0.4738, 0.7238, 0.6347], ["O", "1a", 0.4741, 0.7358, 0.1386], ["O", "1a", 0.4759, 0.1351, 0.3373], ["O", "1a", 0.488, 0.2568, 0.0974], ["O", "1a", 0.4894, 0.1387, 0.837], ["O", "1a", 0.4933, 0.2508, 0.5938], ["O", "1a", 0.5967, 0.7468, 0.4058], ["O", "1a", 0.6167, 0.7639, 0.9061], ["O", "1a", 0.7151, 0.9884, 0.1081], ["O", "1a", 0.7259, 0.9802, 0.6366], ["O", "1a", 0.7275, 0.3973, 0.8946], ["O", "1a", 0.728, 0.3834, 0.4005], ["O", "1a", 0.7316, 0.5016, 0.137], ["O", "1a", 0.7419, 0.4945, 0.6306], ["O", "1a", 0.835, 0.9995, 0.3457], ["O", "1a", 0.9683, 0.2236, 0.6394], ["O", "1a", 0.9763, 0.6594, 0.8419], ["O", "1a", 0.9767, 0.2545, 0.1487], ["O", "1a", 0.9778, 0.6377, 0.3398], ["O", "1a", 0.9856, 0.7375, 0.1082], ["O", "1a", 0.9884, 0.7471, 0.5999]]}}, "values": {"formation_energy_eV_per_atom": -3.724, "energy_above_hull_meV_per_atom": 62, "cohesive_energy_eV_per_atom": 7.67, "band_gap_eV": 3.94, "density_g_per_cm3": 9.88, "volume_Å3_per_atom": 11.49, "magnetic_order": "none", "formation_energy_with_spin_orbit_eV_per_atom": -3.719, "band_gap_with_spin_orbit_eV": 3.93, "dimensions_of_bonding": 3, "is_polar": true, "nearest_neighbours_Å": {"Hf–O": 1.97, "Ca–O": 2.21}, "neighbours": {"Ca": "7 O (6 at 2.21 to 2.38 and 1 at 3.00 Å) [1 more O at 3.49 Å]", "Hf1, Hf3, Hf5, Hf7, Hf8, Hf9 and Hf15": "7 O at 1.97 to 2.47 Å [more O from 3.11 Å]", "Hf2, Hf4, Hf6, Hf11, Hf13 and Hf14": "7 O at 2.04 to 2.26 Å", "Hf10 and Hf12": "6 O at 1.99 to 2.22 Å [more O from 2.98 Å]", "O1 and O8": "2 Hf at 1.97 to 2.12 Å and 1 Ca at 2.30 to 2.32 Å", "O2, O5, O9, O10, O15, O17, O22 and O29": "3 Hf at 1.98 to 2.18 Å", "O3, O4, O7, O11, O12, O14, O16 and O23": "4 Hf at 2.04 to 2.30 Å", "O6, O19, O28 and O30": "3 Hf at 2.07 to 2.19 Å and 1 Ca at 2.21 to 2.38 Å", "O13, O18, O21 and O25": "3 Hf at 1.99 to 2.27 Å", "O20": "4 Hf at 2.06 to 2.47 Å", "O24": "4 Hf at 2.01 to 2.29 Å", "O26 and O31": "4 Hf at 2.10 to 2.32 Å", "O27": "3 Hf (1 at 2.09, 1 at 2.13 and 1 at 2.14 Å) and 1 Ca at 3.00 Å"}, "shortest_distances_of_other_pairs_Å": {"Hf–Hf": 3.33, "Ca–Hf": 3.39}, "lowest_mixture_of_other_formulas": [{"formula": "HfO2", "space_group": "P2_1/c", "share_of_atoms": 0.894, "formation_energy_eV_per_atom": -3.802, "structure_is_from": "the Materials Project"}, {"formula": "CaHfO3", "space_group": "Pnma", "share_of_atoms": 0.106, "formation_energy_eV_per_atom": -3.654, "structure_is_from": "the Materials Project"}], "energy_above_that_mixture_meV_per_atom": 62}, "notes_on_the_results": {"notes": ["Through its 7 O, Ca shares edges with 8 Hf, and corners with 3 Hf. Through its 6 to 7 O, each Hf shares edges with 0 to 2 Ca and 5 to 6 Hf, and corners with 0 to 1 Ca and 5 to 6 Hf.", "No moments survive from a start with parallel spins.", "Whether the band gap is direct is left open, since the calculated cell is nearly 4 copies of a smaller one, whose bands it folds together."]}, "run_times": {"relaxation_and_ground_state": ["The learned potential PET-MAD, first guess at the structure, which DFT may not use (47 atoms): 20 s on 4 vCPUs (Intel Xeon).", "r²SCAN single point, 3 runs (47 atoms): from 14 s (12 k-points) to 2.3 min (72 k-points) on 16 vCPUs, summing to 3.9 min.", "r²SCAN relaxation (47 atoms, 24 k-points, 5 steps): 1.9 min on 16 vCPUs (Intel Xeon).", "r²SCAN single point with band energies, 2 runs (47 atoms, 24 k-points): 40 s (bands at 15 k-points) and 5.1 min (bands at 72 k-points) on 16 vCPUs (Intel Xeon).", "r²SCAN+SOC single point with band energies (47 atoms, 12 k-points, bands at 14 k-points): 3.0 min on 16 vCPUs (Intel Xeon).", "Together these used 3.9 vCPU-hours."]}}